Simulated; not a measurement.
{"formula": "YZrFe8B2", "space_group": "P6/mmm", "property": "relaxed structure and formation energy", "method": {"name": "r²SCAN", "program": "dft", "known_error": "On magnetic metals in our tests, it missed measured formation enthalpies by 0.08 eV per atom and volumes by 2% on average. Its competing phases and elements may have used any of our builds. Put on one zero, their energies agreed within 0.13 meV per atom in nine of ten, but about one magnetic run in fifty ended in another state."}, "notes": ["A learned potential took the relaxation's first steps, and DFT finished it. No distortion of lower symmetry was looked for, except any that an order of spins or orbitals brings, so the crystal may be unstable against one.", "The hull is built from a list of measured and predicted phases of these elements, in the same method. Most of those were relaxed by a learned potential and then loosely by DFT, which in a few left the potential's cell as it was.", "In our tests the cohesive energies of 22 transition metals missed by 0.4 eV per atom on average, and a compound carries its elements' errors in proportion.", "The states at the Fermi level are averaged over about 0.1 eV.", "A label such as Fe1 counts that element's sites, in the structure's order.", "Our list of phases has no other structure of this formula, so none was compared.", "r²SCAN puts the magnetic metals Cr, Fe and Co too low in energy beside many of their compounds, so one that has been made can seem unstable, most of all where that element is among its competing phases. In our tests, the formation energies of CoSb, Co₂P, Zr₂Co, HfCo₂, FeGe, FeSi and Cr₃Si lay about 0.1 to 0.2 eV per atom above measured ones, but those of Pt's alloys with Cr or Fe (CrPt₃, FePt, FePt₃ and Fe₃Pt) lay about as far below.", "r²SCAN can give a metal moments that are too large, or that the real one lacks, and can choose the wrong order."], "values": {"formation_energy_eV_per_atom": -0.173, "energy_above_hull_meV_per_atom": 104, "cohesive_energy_eV_per_atom": 5.13, "band_gap_eV": 0.0, "states_at_fermi_level_per_eV_per_atom": 0.52, "unenhanced_sommerfeld_coefficient_mJ_per_K2_per_mol_of_atoms": 1.22, "density_g_per_cm3": 7.06, "volume_Å3_per_atom": 12.7, "magnetic_order": "ferrimagnetic", "kind_of_order_is_decided_in_this_method": true, "net_moment_μB_per_formula_unit": 16.31, "dimensions_of_bonding": 3, "is_polar": false, "nearest_neighbours_Å": {"Fe–B": 2.08, "Fe–Fe": 2.48, "Y–Fe": 2.89, "Zr–B": 2.89}, "neighbours": {"Y": "18 Fe (6 at 2.89 and 12 at 3.21 Å) and 2 Zr at 3.52 Å", "Zr": "6 B at 2.89 Å, 12 Fe at 2.92 Å and 2 Y at 3.52 Å", "Fe1": "9 Fe (6 at 2.48 and 3 at 2.89 Å) and 3 Y at 2.89 Å", "Fe2": "2 B at 2.08 Å (88° apart), 6 Fe (2 at 2.48 and 4 at 2.50 Å), 2 Zr at 2.92 Å and 2 Y at 3.21 Å [1 more Fe at 3.01 Å]", "B": "6 Fe at 2.08 Å and 3 Zr at 2.89 Å"}, "lowest_mixture_of_other_formulas": [{"formula": "Y2Fe14B", "space_group": "P4_2/mnm", "share_of_atoms": 0.689, "formation_energy_eV_per_atom": -0.089, "structure_is_from": "the Materials Project"}, {"formula": "ZrB2", "space_group": "P6/mmm", "share_of_atoms": 0.189, "formation_energy_eV_per_atom": -1.063, "structure_is_from": "the Materials Project"}, {"formula": "ZrFe5", "space_group": "F-43m", "share_of_atoms": 0.095, "formation_energy_eV_per_atom": -0.113, "structure_is_by_analogy": true}, {"formula": "YZr2Fe9", "space_group": "R-3m", "share_of_atoms": 0.027, "formation_energy_eV_per_atom": -0.117, "structure_is_from": "Alexandria"}], "energy_above_that_mixture_meV_per_atom": 104}, "structure": {"cell": {"a": 4.998, "c": 7.045}, "sites": [["Y", "1a", 0, 0, 0], ["Zr", "1b", 0, 0, 0.5], ["Fe", "2c", "1/3", "2/3", 0], ["Fe", "6i", 0.5, 0, 0.2865], ["B", "2d", "1/3", "2/3", 0.5]], "relaxed_in": "r²SCAN", "before_relaxation": {"source": "a calculated one, made by putting other elements into a structure from the Materials Project or the Crystallography Open Database and relaxing it with the learned potential PET-OMat", "space_group": "P6/mmm", "cell": {"a": 4.965, "c": 6.995}, "sites": [["Y", "1a", 0, 0, 0], ["Zr", "1b", 0, 0, 0.5], ["Fe", "2c", "1/3", "2/3", 0], ["Fe", "6i", 0.5, 0, 0.2868], ["B", "2d", "1/3", "2/3", 0.5]]}}, "notes_on_the_results": {"notes": ["The formation energy is relative to hcp Y (ferromagnetic in r²SCAN, unlike the real metal; the moments lower that metal by about 40 meV per Y atom), ω-Zr (lower in r²SCAN than its usual form), ferromagnetic bcc Fe and α-rhombohedral B."]}, "run_times": {"relaxation_and_ground_state": ["r²SCAN single point, 5 runs (spin-polarised): from 15 s (12 atoms, 100 k-points) to 66 s (12 atoms, 384 k-points, light settings) on 4 vCPUs (Intel Xeon 6975P-C), summing to 3.3 min.", "r²SCAN relaxation (12 atoms, 384 k-points, spin-polarised, 7 steps): 24 s on 16 vCPUs (AMD EPYC).", "r²SCAN relaxation, 2 runs (24 atoms, spin-polarised): 89 s (192 k-points, 5 steps) and 4.0 min (120 k-points, 7 steps) on 4 vCPUs (Intel Xeon).", "r²SCAN single point, 18 runs: from 10 s to 2.7 min (both of those: 12 atoms, 384 k-points, spin-polarised, light settings) on 4 vCPUs, summing to 14 min.", "r²SCAN single point (48 atoms, 128 k-points, spin-polarised, light settings): 4 s on one H100 GPU.", "r²SCAN single point with band energies (12 atoms, 800 k-points, bands at 146 k-points, spin-polarised): 3 s on one H100 GPU.", "Together these used 96 vCPU-minutes and 7 s of an H100."]}}